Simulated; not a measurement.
{"formula": "GaAlSb2", "space_group": "R3m", "property": "orbital make-up of the electronic states", "method": {"name": "r²SCAN+rVV10, with Löwdin's projections of the states", "program": "our DFT code", "known_error": "In our tests on 61 crystals, our DFT code and VASP agreed within 0.05 eV on a centre and 1 point on a share nine times in ten, but another choice of orbitals often changes a share by 10 to 60% of itself, and typically moves a centre by 0.1 eV, or by 0.3 for an early metal's d and 0.7 for a metal's p."}, "notes": ["Our DFT code projects the states on free atoms' orbitals, made orthogonal by Löwdin's method, and our own script averages over energy, so counts and shares are approximate.", "A shell's centre is the mean energy of the middle 80% of its filled states, over all its element's atoms, and its marks are the means around their 10% and 90% points. Its count includes its share of the bonds, so a formally empty shell has one too.", "Energies are from the valence-band top, and states are counted down to −17 eV. A shell may have gaps between its marks, so its centre is a mean and needn't be a level. Weight in a distant band can pull a mark far out, and the centre too.", "The shares of the highest filled and the lowest empty state are means over any states that are degenerate with them. Those within 0.3 eV can differ, since a flatter band nearby can outweigh that state.", "The rest of the states lies in shells that aren't named, such as most elements' outer s, or in no orbital, as between the atoms.", "These states are calculated without spin–orbit coupling, which would split Sb 5p.", "The remaining notes are on the crystal's structure and ground state.", "Without spin–orbit coupling, a narrow gap in r²SCAN+rVV10 of a compound of Sb, Te, Hg or Tl can be too wide as well as too narrow.", "With spin–orbit coupling a gap in r²SCAN+rVV10 is usually too narrow, so it needn't be nearer the real one than the gap without."], "structure": {"cell": {"a": 4.337, "c": 21.236}, "sites": [["Ga", "3a", 0, 0, 0], ["Al", "3a", 0, 0, 0.4997], ["Sb", "3a", 0, 0, 0.1246], ["Sb", "3a", 0, 0, 0.6253]], "relaxed_in": "r²SCAN+rVV10", "starting_structure": "a calculated one from the Materials Project"}, "values": {"filled_shells": {"Ga 4s": {"electrons_per_atom": 1.1, "centre_eV": -6.85, "lower_mark_eV": -10.6, "upper_mark_eV": -3.8}, "Ga 4p": {"electrons_per_atom": 2.0, "centre_eV": null, "lower_mark_eV": null, "upper_mark_eV": -1.2}, "Al 3p": {"electrons_per_atom": 1.9, "centre_eV": null, "lower_mark_eV": null, "upper_mark_eV": -1.2}, "Sb 5s": {"electrons_per_atom": 1.4, "centre_eV": -9.57, "lower_mark_eV": -10.8, "upper_mark_eV": -5.8}, "Sb 5p": {"electrons_per_atom": 3.5, "centre_eV": -2.78, "lower_mark_eV": -5.9, "upper_mark_eV": -1.0}}, "shares_within_0.3_eV_of_the_valence_band_top_percent": {"Sb 5p": 78, "Ga 4p": 12, "Al 3p": 7, "the rest": 2}, "shares_within_0.3_eV_of_the_conduction_band_bottom_percent": {"Ga 4s": 36, "Sb 5p": 22, "Sb 5s": 21, "Al 3p": 8, "Ga 4p": 7, "the rest": 5}, "shares_of_the_highest_filled_state_percent": {"Sb 5p": 82, "Ga 4p": 11, "Al 3p": 5, "the rest": 2}, "shares_of_the_lowest_empty_state_percent": {"Ga 4s": 45, "Sb 5s": 31, "Sb 5p": 9, "Al 3p": 9, "Ga 4p": 4, "the rest": 2}}, "ground_state": {"method": "r²SCAN+rVV10", "program": "our DFT code", "energy_above_hull_meV_per_atom": 3, "magnetic_order": "none"}, "notes_on_the_results": {"notes": ["Part of Ga 4p lies far down, among the s bands, which pull its lower mark down to −9.8 eV, and can pull its centre too, which comes out at −3.71 eV, so neither is given as a value.", "Part of Al 3p lies far down, among the s bands, which pull its lower mark down to −9.9 eV, and can pull its centre too, which comes out at −3.83 eV, so neither is given as a value."]}, "run_times": {"this_property": ["Our DFT code, r²SCAN+rVV10 single point with density of states (4 atoms, 8×8×8 k-mesh, 15×15×15 k-mesh for the density of states): 19 s on 16 vCPUs (Intel Xeon)."]}}